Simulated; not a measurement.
{"formula": "Zr3TiO8", "space_group": "I-42m", "property": "lattice thermal conductivity", "of": {"temperature_K": 600}, "method": {"name": "the phonons' Boltzmann equation by relaxation times, with three-phonon and isotope scattering, and wave-like tunnelling between branches, on forces from r²SCAN", "program": "The DFT code and phono3py 4.13, with our own scripts for the force constants", "known_error": "In our tests near 300 K, some in PBEsol, crystals that were too anharmonic for this method or had imaginary modes came out at 0.3 to 4 times the measured value."}, "notes": ["Zr and Ti are ordered here on sites with like surroundings, over which a real sample may mix them at random. The conductivity is the ordered model's. Scattering by disorder is left out, so the disordered alloy's may be several times lower, above all where it mixes unlike masses.", "Wavevectors q are in the reciprocal axes of the conventional cell.", "The remaining notes are on the crystal's structure and ground state.", "In a wide-gap oxide of Ti, V, Nb, Ta, Mo or W, the gap in r²SCAN is typically 0 to 15% below the measured edge of absorption, by our tests."], "caution": "Some of these results are doubtful; see the notes after them.", "structure": {"cell": {"a": 5.041, "c": 10.462}, "sites": [["Zr", "2a", 0, 0, 0], ["Zr", "4d", 0, 0.5, 0.25], ["Ti", "2b", 0, 0, 0.5], ["O", "8i", 0.2073, 0.2073, 0.1572], ["O", "8i", 0.2222, 0.2222, 0.4085]], "relaxed_in": "r²SCAN", "starting_structure": "a calculated one from the Materials Project"}, "values": {"conductivity_W_per_m_K": null}, "ground_state": {"method": "r²SCAN", "program": "dft", "energy_above_hull_meV_per_atom": 22, "magnetic_order": "none"}, "notes_on_the_results": {"notes": ["The conductivity isn't settled, since the fitted force constants give imaginary phonons, among them one of 21i cm⁻¹ at q = (2/7, 0, 0) (in the Brillouin zone of I-42m), with 47% of its kinetic energy on Zr and 45% on O, so the crystal may be unstable at 0 K in this method, though the error from the fit or the k-points can be as large in a soft mode.", "With the imaginary modes simply left out, phono3py gives 2.1 W/(m K) at 600 K, as a mean over directions, with principal values from 2.0 to 2.2. That is by relaxation times and tunnelling, and without four-phonon scattering. It may be far off, and counts as no value. In our test in DFT, five real crystals with modes of up to 110i cm⁻¹ came out at 0.3 to 1.9 times their measured conductivities.", "A separate calculation of its harmonic spectrum, by frozen waves, found no imaginary mode at its own wavevectors."]}, "run_times": {"this_property": ["Drawing of randomly displaced supercells: 1 s on 4 vCPUs (AMD EPYC).", "r²SCAN single point, 38 runs: from 8 s to 14 s (both of those: 60 atoms, 2×2×2 k-mesh) on 16 vCPUs (AMD EPYC), summing to 6.1 min.", "r²SCAN single point, 84 runs: from 9 s (48 atoms, 4 k-points) to 25 s (60 atoms, 6 k-points) on 4 vCPUs (AMD EPYC), summing to 21 min.", "r²SCAN DFPT permittivity and Born charges with their ground state (12 atoms, 75 k-points, 75-point k-mesh for the density and further k-points of its own for the field's response): 14 s on 4 vCPUs (Intel Xeon 6975P-C).", "phono3py, harmonic phonons, after a fit of force constants to given forces (12 atoms, 810 q-points): 45 s on 16 vCPUs (Intel Xeon).", "phono3py, phonon Boltzmann transport by relaxation times with three-phonon scattering, after a fit of force constants to given forces (12 atoms, 810 q-points): 1.7 min on 16 vCPUs (Intel Xeon).", "Together these used 3.7 vCPU-hours."]}}